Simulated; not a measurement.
{"film": "amorphous InGaZnO₄ of low density (5.53 g/cm³)", "defect": "a proton", "series": "Protons in whole cells of amorphous In–Ga–Zn oxides, from film to film", "method": "Plane-wave PAW DFT in our DFT code, at the one k-point (¼, ¼, ¼) and at the film's own fixed lattice. r²SCAN found the structures, with the middle of a smooth cutoff at 330 eV in the searches and then at 540 eV. HSE06, DD-PBE0 and HISS are single points at those structures, at 510 eV. DD-PBE0 has 1/ε∞ = 0.292 of exact exchange, by the film's calculated ε∞, and HISS is a double range-separated hybrid. An even number of electrons was relaxed without spin, and then tested for a lower magnetic state in r²SCAN, but not in the hybrids. \"HSE06, relaxed\" has each structure converged again in HSE06. The search alone was at the k-point (½, ½, ½). A site is named by the metals about its O in the perfect film. The proton was relaxed from three starts on every O, and from more on the lower ones, with no anneal of the film. The hydride was relaxed in holes throughout the cell, and again about the lowest. A minimum or a hop wasn't kept if its atoms that move over 0.5 Å are 20 or more, and form a chain across the cell, and so join their own images. A glass can relax for good when it's disturbed. So at low or limiting minima the defect was undone and the film relaxed, and any gain of over 0.05 eV was added back there, and at each minimum that is nearer to that film than to the first. That test can miss a gain, so a low site may still owe some of its depth to one. It can also find a gain that a form hadn't taken, which puts that form too high. At −1, H was also searched throughout the cell as a hydroxyl beside two electrons that metals trap, mostly by drawing two metals together as the O between them made way. That search was at (¼, ¼, ¼), and passed over any form whose undoing left the glass itself lower. Each such form has its own correction for images. It had no hops, so how fast it arises is unknown. Hops between those minima were then tried in rounds, the likeliest to carry the flow first, by nudged elastic bands or from guessed saddles, and each saddle was converged and relaxed down both sides. It gets the lesser of their gains, and lies no lower than either. A converged elastic band also joins its own ends, at its top, and a low one that failed to was run longer, with twice the images. A band can step over a narrow saddle or a gain, or pass through a minimum or a hop that spans the cell, and so may join its ends too low. The search paired only minima whose O lie within 3.5 Å in the perfect film, and tried at most two hops between two O. But the film can shift two O together, so a last stage also allowed pairs whose O lie further apart, and any hop that was guessed to be low. It tried those that were likely to lower the way across, in up to six rounds. The long-range barrier is the top of the lowest way that was found from a site to its own periodic image, over the cell's lowest site, without the zero-point energy. The diffusivity D is that of one defect in equilibrium on the whole periodic network, as the mean of three axes. The search aims at the lowest way in any direction, so D is often that of one channel, which repeats from cell to cell. Rates are from harmonic transition-state theory with quantum modes and no thermal expansion, times Skodje and Truhlar's tunnelling factor for a parabolic barrier. A prefactor is one saddle's rate divided by exp(−barrier/kT), so it includes the zero-point energy, which the barrier leaves out. Every method's rate has r²SCAN's prefactor, in which any other mode within 15 cm⁻¹ of zero counts as 15. The modes are the whole cell's, at the search's settings. A site's share of the time includes its vibrations' free energy, and a rate from the lowest site counts only for that site's share. Only the sites and saddles that matter most were converged at 540 eV, and have their own hybrids and modes. The rest keep the search's energies, moved as those moved on average, though a hybrid can reorder them by a few tenths of an eV. A linear fit of ours, of the hybrids' energies to interatomic distances, then picked any further minima of charge +1 that a hybrid might put under the lowest, and up to three of those were converged too. One was passed over if it lay in another relaxed film, or if its own or a neighbour's undoing showed a gain in r²SCAN, or by that fit one of over half its depth in a hybrid. No value is the fit's. It also picked saddles to converge, where their assumed heights made a hybrid's way across seem too low or too high. A step's free energy is never taken as lower than that of either end. Where unconverged minima more than halved D in that way, the weightiest were converged too. A missed hop would make D too low, and a missed deeper site too high. A real film also has rarer and deeper sites than one cell, and other defects that trap, so fewer defects should move more slowly there. A formation energy has the Fermi level at the same method's conduction edge, with the atoms at rest, counts O from ½O₂ and H from ½H₂, and has Kumagai and Oba's correction for a charge's images, as the mean over the cell's converged structures at that charge. The level is the Fermi level at which the lowest forms that were found at the two charges tie, wherever they lie in the cell. It's counted from that edge, so one in the gap is negative. D at the edge is for the Fermi level at the conduction edge, if the proton freely becomes the cell's lowest hydride or, where that was searched, its lowest hydroxyl beside two trapped electrons, which are assumed not to move. It counts H's own three modes in each. A hydride can in fact hop, which may raise it by several decades where the (+1/−1) level is in the gap, while a lower form at −1 would lower it. In, Ga and Zn count as bonded to O within 2.65, 2.35 and 2.5 Å, and to H within 2.45, 2.2 and 2.25. A bond to O is broken or made if it passes that by 0.15 Å on both sides.", "film's_making": "The film is modelled by 8 cubic, periodic and stoichiometric cells of 168 atoms, with no surface and no hydrogen of their own. A learned potential cooled each from a melt, at 10 K/ps from 1,900 to 700 K, in a swollen box that it then released, which left it less dense, with wider voids. r²SCAN relaxed the cells to zero pressure, though a cube keeps a shear stress of about 1 GPa, and aged them: it put a vacancy (neutral, and +2) or a proton at each O, or a hydride beside each metal atom, relaxed, undid that and relaxed again, and kept any form that was over 0.04 eV lower with no O–O or metal–metal bond. A wider search can still find lower ones. A sputtered or ALD film isn't made so, and its structure may differ.", "known_errors": "In six cells of different compositions, r²SCAN's search went on with more starts at every O and about 70% more hops, but within its limits on which minima it pairs. That moved the barrier by at most 0.04 eV (3%), and D at 300 °C by at most 0.4 of a decade. An anneal by a learned potential, of 32 ps at up to 900 K, then led to a deeper site in two, by 0.12 and 0.18 eV (9 and 15% of the barrier, and about a decade in D), or in all six, by up to 0.5, if changes that span the cell count. In 14 cells the lowest site and the two weightiest saddles were converged again in a cell eight times as large, in r²SCAN at the lower cutoff and with no new search. The heights of 27 saddles moved by 0.12 eV (root mean square; 9% of the mean barrier), and by up to 0.3, while 1 didn't converge. None of those cells was of lowered density. Some of a site's depth in a hybrid may be a gain of the film's that r²SCAN lacks. The remaining tests were of single hops in such films. At the full cutoff and with opposite finite differences, 12 hops' r²SCAN prefactors moved by 0.08 of a decade (root mean square; 20%), but the harmonic approximation itself wasn't tested. At the same structures, 31 r²SCAN barriers differed in VASP by 0.05 eV (root mean square; 6%). Against the RPA at the same structures, 36 barriers of defects with H were on average 12% lower in r²SCAN, and 7 to 8% in HSE06 and DD-PBE0, while HISS's scattered by 12%. For 24 of bare vacancies, the root mean square difference was 5% in HSE06 and DD-PBE0, 10% in r²SCAN and 14% in HISS.", "lab_check": "For H⁺ in crystalline In₂O₃, HSE06's diffusivity at 450 °C was 6 times the measured one, within our bar of 30 times, but its activation energy was 44% (0.21 eV) too high, which misses our bar of 25%. In amorphous InGaZnO₄, HSE06's diffusivity (a geometric mean of eight cells) was off from four measured ones by a factor of 12 (from the logarithms' root mean square), within the bar of 30, being about 12 times too low at 100 °C and 19 times too high at 400. Its activation energy was 54% (0.44 eV) over the slope through those four, which misses the bar of 25%, and the other methods' were 46 to 68% over. The search was widened after the first comparison, in which HSE06 had a factor of 14 and 61%. The four are from one study, by way of a later paper's figure, of films rich in H whose ratio we took to be 1:1:1, and don't lie on one line: deuterium's slope up to 200 °C is 0.89 eV, and H's from 300 °C is 1.29. In crystalline ZnO, where we set no bar as measured slopes disagree, HSE06's diffusivity at 300 °C was about 85 times two measured ones, which traps may lower. Models of films' anneals and transistors' drift that were built on like calculations have missed their tests against measurements.", "cell": {"name": "cell 7", "atoms": "In24 Ga24 Zn24 O96", "side_Å": 13.14, "film's_density_g/cm³": 5.53, "defects_per_cm³": "4e+20"}, "search": "432 relaxations and 374 tried hops (14 of them in the last stage) gave 337 minima and 285 saddles that were kept. Of those, 7 sites and 17 tops were converged at 540 eV and kept, which in r²SCAN at 300 °C have 94% of the defect's time and 90% of the resistance. The main ones are given.", "lowest_sites": [{"site": "O 151 (In2Ga)", "hydrogen": [{"nearest_O_Å": 0.975, "next_O_Å": 2.31, "between_those_O_Å": 3.24, "nearest_O's_metals": "Ga at 1.93 Å (4 O), In at 2.27 Å (6 O)", "Bader_charge_e": 0.61}], "film's_change": {"furthest_move": "Zn by 0.79 Å", "move_over_0.5_Å": "2 Zn and 2 O", "bonds_broken": "1 In–O, 1 Ga–O and 2 Zn–O", "bonds_made": "1 In–O and 2 Zn–O"}, "over_the_lowest_eV": {"r²SCAN": 0.0, "HSE06": 0.0, "DD-PBE0": 0.0, "HISS": 0.0, "HSE06, relaxed": 0.0}, "share_of_the_defect's_time_in_r²SCAN": {"100 °C": "86%", "400 °C": "58%"}}, {"site": "O 84 (In3)", "hydrogen": [{"nearest_O_Å": 0.978, "next_O_Å": 2.18, "between_those_O_Å": 3.12, "nearest_O's_metals": "In at 2.28 Å (5 O), In at 2.30 Å (6 O), In at 2.38 Å (6 O)", "Bader_charge_e": 0.6}], "film's_change": {"furthest_move": "O by 0.55 Å", "move_over_0.5_Å": "1 O", "bonds_broken": "1 Ga–O"}, "over_the_lowest_eV": {"r²SCAN": 0.09, "HSE06": 0.1, "DD-PBE0": 0.1, "HISS": 0.16, "HSE06, relaxed": 0.1}, "share_of_the_defect's_time_in_r²SCAN": {"100 °C": "3%", "400 °C": "7%"}}], "lowest_way_across_in_r²SCAN": {"steps": 21, "sites": "O 93 (Ga2Zn), O 90 (InGa3), O 143 (In2GaZn), O 84 (In3), O 135 (In2Ga), O 78 (InGaZn), O 74 (In2Zn), O 94 (InGaZn2), O 126 (In2Zn2), O 127 (InGaZn), O 93 (Ga2Zn)"}, "limiting_steps": [{"step": "the proton turns on its O", "top": "a saddle", "sites": ["In2GaZn"], "H_moves_Å": 2.28, "film's_change": {"furthest_move": "O by 0.77 Å", "move_over_0.5_Å": "1 O", "bonds_made": "1 Zn–O"}, "hydrogen": [{"nearest_O_Å": 0.97, "next_O_Å": 2.49, "between_those_O_Å": 2.99, "nearest_O's_metals": "Ga at 1.86 Å (4 O), In at 2.22 Å (6 O)", "Bader_charge_e": 0.58}], "atoms_within_3.5_Å_of_the_moving_H_xyz": "H 0.00 0.00 0.00; O -0.89 0.31 0.25; Ga -0.57 0.46 2.07; O 0.53 -2.21 1.01; O 0.11 0.60 -2.43; In -1.85 -0.35 -1.65; O 1.31 0.39 2.29; O 1.38 2.46 -0.11; Ga 1.47 1.77 -1.73; Zn 0.12 -3.02 -0.71; O -1.62 -2.48 -1.44; O 1.72 -2.35 -1.60; In 2.24 -1.63 1.98; Zn 2.29 1.99 1.58; In 1.46 -0.96 -3.03", "imaginary_wavenumber_cm⁻¹": 314, "over_the_lowest_site_eV": {"r²SCAN": 1.1, "HSE06": 1.12, "DD-PBE0": 1.13, "HISS": 1.17, "HSE06, relaxed": 1.13}, "prefactor_from_r²SCAN's_lowest_site_THz": {"100 °C": 110.0, "200 °C": 110.0, "300 °C": 110.0, "400 °C": 110.0}, "share_of_the_network's_resistance_in_r²SCAN": {"100 °C": "36%", "400 °C": "18%"}}, {"step": "the proton moves to another O", "top": "a saddle", "sites": ["GaZn2", "In2GaZn"], "H_moves_Å": 2.47, "film's_change": {"furthest_move": "O by 0.63 Å", "move_over_0.5_Å": "1 O", "bonds_broken": "2 Zn–O"}, "hydrogen": [{"nearest_O_Å": 1.201, "next_O_Å": 1.29, "between_those_O_Å": 2.48, "nearest_O's_metals": "Ga at 1.90 Å (4 O), Zn at 1.93 Å (3 O), Zn at 2.20 Å (4 O)", "Bader_charge_e": 0.61}], "atoms_within_3.5_Å_of_the_moving_H_xyz": "H 0.00 0.00 0.00; O -0.05 1.19 -0.13; O -0.06 -1.29 -0.10; Zn -1.16 0.72 -1.63; Ga 0.88 -1.72 1.43; O 0.37 -0.19 2.44; Zn 2.07 1.78 0.04; Ga -1.05 2.32 1.03; O 2.92 0.20 -0.63; O -2.92 0.29 -0.77; O -0.85 -0.55 -2.94; In -2.76 -1.48 0.40; In -0.32 -2.44 -2.01; O -1.96 1.41 2.27", "imaginary_wavenumber_cm⁻¹": 996, "over_the_lowest_site_eV": {"r²SCAN": 1.25, "HSE06": 1.35, "DD-PBE0": 1.4, "HISS": 1.53, "HSE06, relaxed": 1.35}, "prefactor_from_r²SCAN's_lowest_site_THz": {"100 °C": 12000.0, "200 °C": 3800.0, "300 °C": 2000.0, "400 °C": 1300.0}, "share_of_the_network's_resistance_in_r²SCAN": {"100 °C": "26%", "400 °C": "12%"}}, {"step": "the proton turns on its O", "top": "a saddle", "sites": ["In2Zn2"], "H_moves_Å": 1.2, "film's_change": {"furthest_move": "Zn by 1.08 Å", "move_over_0.5_Å": "1 Zn, 1 In and 1 O", "bonds_broken": "1 In–O and 2 Zn–O", "bonds_made": "1 In–O and 1 Zn–O"}, "hydrogen": [{"nearest_O_Å": 0.974, "next_O_Å": 1.76, "between_those_O_Å": 2.66, "nearest_O's_metals": "Zn at 2.02 Å (4 O), In at 2.10 Å (5 O)", "Bader_charge_e": 0.59}], "atoms_within_3.5_Å_of_the_moving_H_xyz": "H 0.00 0.00 0.00; O -0.13 0.89 -0.37; O -0.56 -1.62 0.42; Ga -1.70 -0.54 1.40; Zn -1.00 -1.53 -1.44; In 1.75 1.60 -0.97; O -0.99 0.76 2.47; O 2.59 0.66 0.81; Zn -1.04 2.69 -0.26; In 1.02 0.52 2.77; O -3.09 -0.19 0.29; O -1.86 -0.16 -2.50; O 2.58 -0.02 -1.94; O 0.37 -1.63 -2.80; O 1.83 -1.32 2.68", "imaginary_wavenumber_cm⁻¹": 82, "over_the_lowest_site_eV": {"r²SCAN": 1.0, "HSE06": 1.05, "DD-PBE0": 1.07, "HISS": 1.16, "HSE06, relaxed": 1.06}, "prefactor_from_r²SCAN's_lowest_site_THz": {"100 °C": 26.0, "200 °C": 22.0, "300 °C": 20.0, "400 °C": 19.0}, "share_of_the_network's_resistance_in_r²SCAN": {"100 °C": "7%", "400 °C": "22%"}}, {"step": "the proton moves to another O", "top": "a saddle", "sites": ["InGaZn", "Ga3Zn"], "H_moves_Å": 1.27, "film's_change": {"furthest_move": "Ga by 1.07 Å", "move_over_0.5_Å": "1 Ga and 2 O", "bonds_broken": "1 Ga–O", "bonds_made": "1 In–O and 2 Ga–O"}, "hydrogen": [{"nearest_O_Å": 1.166, "next_O_Å": 1.27, "between_those_O_Å": 2.39, "nearest_O's_metals": "Ga at 1.97 Å (5 O), Ga at 1.98 Å (5 O), Zn at 2.05 Å (4 O)", "Bader_charge_e": 0.61}], "atoms_within_3.5_Å_of_the_moving_H_xyz": "H 0.00 0.00 0.00; O -0.17 0.73 -0.89; O -0.23 -0.53 1.13; Ga -1.96 0.74 -0.04; Zn 0.91 2.28 -0.09; O -1.92 -1.08 -1.10; O -1.29 1.98 1.13; Zn 0.68 -2.09 1.47; Ga -0.93 -0.15 -2.49; In 0.07 0.91 2.59; O 2.56 1.11 -0.78; O 1.75 1.82 1.66; Zn 2.91 0.28 1.02; O 0.79 -0.82 -2.93; Ga 2.03 0.45 -2.45; Ga -1.50 -2.86 -0.69; O 0.13 -3.34 -0.02; O -3.29 -0.06 0.96; O 2.59 -1.42 1.84", "imaginary_wavenumber_cm⁻¹": 700, "over_the_lowest_site_eV": {"r²SCAN": 1.25, "HSE06": 1.27, "DD-PBE0": 1.3, "HISS": 1.43, "HSE06, relaxed": 1.28}, "prefactor_from_r²SCAN's_lowest_site_THz": {"100 °C": 580.0, "200 °C": 240.0, "300 °C": 140.0, "400 °C": 97.0}, "share_of_the_network's_resistance_in_r²SCAN": {"100 °C": "3%", "400 °C": "2%"}, "sets_the_barrier_in": ["HSE06", "DD-PBE0", "HSE06, relaxed"]}, {"step": "the proton moves to another O", "top": "a saddle", "sites": ["InGaZn", "Ga2Zn"], "H_moves_Å": 1.21, "film's_change": {"furthest_move": "Zn by 0.73 Å", "move_over_0.5_Å": "1 Zn", "bonds_made": "1 Zn–O"}, "hydrogen": [{"nearest_O_Å": 1.143, "next_O_Å": 1.28, "between_those_O_Å": 2.38, "nearest_O's_metals": "Zn at 1.93 Å (4 O), Ga at 1.94 Å (5 O), Ga at 1.98 Å (5 O)", "Bader_charge_e": 0.62}], "atoms_within_3.5_Å_of_the_moving_H_xyz": "H 0.00 0.00 0.00; O 0.78 -0.81 0.19; O -1.06 0.70 0.17; Zn 0.17 -0.19 1.91; Ga 0.05 -1.98 -1.24; Ga -1.54 0.66 -1.64; O -0.09 -0.39 -2.39; Ga 2.67 -0.92 -0.22; O -1.41 -2.56 -0.11; O 0.45 1.61 2.63; O 3.04 0.74 0.61; In -3.03 0.97 1.00; O 2.02 -2.25 -1.57; O -2.75 -0.77 -2.00", "imaginary_wavenumber_cm⁻¹": 644, "over_the_lowest_site_eV": {"r²SCAN": 1.24, "HSE06": 1.32, "DD-PBE0": 1.37, "HISS": 1.56, "HSE06, relaxed": 1.32}, "prefactor_from_r²SCAN's_lowest_site_THz": {"100 °C": 400.0, "200 °C": 150.0, "300 °C": 82.0, "400 °C": 55.0}, "share_of_the_network's_resistance_in_r²SCAN": {"100 °C": "0%", "400 °C": "1%"}, "sets_the_barrier_in": ["r²SCAN"]}, {"step": "the proton moves to another O, with its O–H bond whole at the top", "top": "a saddle", "sites": ["Ga2Zn", "InGaZn"], "H_moves_Å": 1.26, "film's_change": {"furthest_move": "Ga by 1.02 Å", "move_over_0.5_Å": "2 Ga and 2 O", "bonds_broken": "1 In–O and 3 Ga–O", "bonds_made": "2 Ga–O"}, "hydrogen": [{"nearest_O_Å": 1.067, "next_O_Å": 1.44, "between_those_O_Å": 2.42, "nearest_O's_metals": "Ga at 1.95 Å (5 O), Zn at 1.99 Å (4 O), Ga at 2.00 Å (5 O)", "Bader_charge_e": 0.64}], "atoms_within_3.5_Å_of_the_moving_H_xyz": "H 0.00 0.00 0.00; O -0.86 0.46 -0.44; O 1.43 -0.09 0.11; Ga 0.51 1.32 -1.62; Ga -1.59 -0.63 -1.89; Zn -1.79 1.75 0.76; O 0.33 -0.45 -2.62; O -0.88 -2.36 -1.24; O 1.05 2.60 -0.44; In 2.28 1.49 1.13; Zn 2.73 -1.43 0.05; O -1.00 -2.32 2.00; Ga 0.78 -2.24 -2.24; O -1.79 1.04 2.59; Ga -0.91 -3.19 0.48; O -3.20 -1.04 -0.97", "imaginary_wavenumber_cm⁻¹": 118, "over_the_lowest_site_eV": {"r²SCAN": 1.21, "HSE06": 1.25, "DD-PBE0": 1.3, "HISS": 1.48, "HSE06, relaxed": 1.26}, "prefactor_from_r²SCAN's_lowest_site_THz": {"100 °C": 91.0, "200 °C": 50.0, "300 °C": 34.0, "400 °C": 26.0}, "share_of_the_network's_resistance_in_r²SCAN": {"100 °C": "0%", "400 °C": "0%"}, "sets_the_barrier_in": ["HISS"]}], "long-range_barrier_eV": {"r²SCAN": 1.24, "HSE06": 1.27, "DD-PBE0": 1.3, "HISS": 1.48, "HSE06, relaxed": 1.28}, "its_range_across_methods": {"eV": 0.24, "percent_of_their_mean": 18}, "that_barrier_plus_the_lowest_site's_formation_energy_eV": {"r²SCAN": 0.12, "HSE06": 0.29, "DD-PBE0": 0.75, "HISS": 0.68, "HSE06, relaxed": 0.34}, "level_(+1/−1)_between_the_lowest_forms,_with_H⁻_alone_at_−1,_from_the_conduction_edge_eV": {"r²SCAN": 0.7, "HSE06": 0.54, "DD-PBE0": 0.09, "HISS": 0.23, "HSE06, relaxed": 0.51}, "that_level_with_the_lower_of_H⁻_and_a_hydroxyl_beside_two_trapped_electrons_eV": {"r²SCAN": 0.43, "HSE06": 0.24, "DD-PBE0": -0.18, "HISS": 0.05, "HSE06, relaxed": 0.19}, "methods_agree_on_that_one's_sign": false, "diffusivity": {"100 °C": {"log10_of_D_in_cm²/s": {"r²SCAN": -15.4, "HSE06": -16.3, "DD-PBE0": -16.9, "HISS": -19.3, "HSE06, relaxed": -16.3}, "range_in_decades": 3.8, "log10_of_D_at_the_edge": {"r²SCAN": -15.4, "HSE06": -16.3, "DD-PBE0": -21.9, "HISS": -19.3, "HSE06, relaxed": -16.3}, "proton's_over_deuteron's_in_r²SCAN": 2.9}, "200 °C": {"log10_of_D_in_cm²/s": {"r²SCAN": -12.4, "HSE06": -13.0, "DD-PBE0": -13.5, "HISS": -15.3, "HSE06, relaxed": -13.0}, "range_in_decades": 2.9, "log10_of_D_at_the_edge": {"r²SCAN": -12.4, "HSE06": -13.0, "DD-PBE0": -17.4, "HISS": -15.4, "HSE06, relaxed": -13.0}, "proton's_over_deuteron's_in_r²SCAN": 2.2}, "300 °C": {"log10_of_D_in_cm²/s": {"r²SCAN": -10.5, "HSE06": -11.0, "DD-PBE0": -11.3, "HSE06, relaxed": -10.9}, "range_in_decades": 2.3, "log10_of_D_at_the_edge": {"r²SCAN": -10.5, "HSE06": -11.0, "HSE06, relaxed": -10.9}, "proton's_over_deuteron's_in_r²SCAN": 1.8}, "400 °C": {"log10_of_D_in_cm²/s": {"r²SCAN": -9.1, "HSE06": -9.5, "DD-PBE0": -9.8, "HISS": -11.0, "HSE06, relaxed": -9.5}, "range_in_decades": 1.8, "log10_of_D_at_the_edge": {"r²SCAN": -9.1, "HSE06": -9.5, "DD-PBE0": -12.4, "HISS": -11.0, "HSE06, relaxed": -9.5}, "proton's_over_deuteron's_in_r²SCAN": 1.6}}, "Arrhenius_fit_of_D": {"activation_energy_eV": {"r²SCAN": 1.04, "HSE06": 1.13, "DD-PBE0": 1.18, "HISS": 1.38, "HSE06, relaxed": 1.13}, "log10_of_D0_in_cm²/s": {"r²SCAN": -1.3, "HSE06": -1.1, "DD-PBE0": -1.0, "HISS": -0.6, "HSE06, relaxed": -1.1}}, "notes": ["The defect was undone at 67 minima of charge +1, and the film gained under 0.05 eV at each."], "run_times": ["rough r²SCAN relaxations of a search, in our DFT code, 10 runs (168 atoms): 38 to 134 s each on 8 vCPUs (AMD EPYC, Intel Xeon).", "rough r²SCAN searches for saddles, from guesses or nudged elastic bands, with their descents, in our DFT code, 116 runs (169 atoms): 30 to 111 s each on one H200.", "rough r²SCAN relaxations of a search, in our DFT code, 61 runs (168 atoms): 8 to 23 s each on one H200.", "rough r²SCAN searches for saddles, from guesses or nudged elastic bands, with their descents, in our DFT code, 4 runs (169 atoms): 57 to 66 s each on one H100.", "rough r²SCAN relaxations of a search, in our DFT code (168 atoms): 13 s on one H100.", "rough r²SCAN searches for saddles, from guesses or nudged elastic bands, with their descents, in our DFT code, 14 runs (169 atoms): 66 to 871 s each on 8 vCPUs (AMD EPYC, Intel Xeon).", "r²SCAN relaxation and single point, in our DFT code, 7 runs (169 atoms): 12 to 21 s each on one H200.", "single points in HSE06, DD-PBE0, HISS, with the search for lower states, in our DFT code, 17 runs (169 atoms): 40 to 70 s each on one H200.", "HSE06 relaxation and single point, in our DFT code, 6 runs (169 atoms): 22 to 30 s each on one H200.", "the whole cell's rough r²SCAN force constants, by finite differences, in our DFT code, 18 runs (169 atoms): 120 to 170 s each on one H200.", "HSE06 relaxation and single point, in our DFT code (169 atoms): 33 s on one H100.", "single points in HSE06, DD-PBE0, HISS, with the search for lower states, in our DFT code, 7 runs (169 atoms): 43 to 51 s each on one H100.", "r²SCAN saddle search and single point, in our DFT code, 12 runs (169 atoms): 13 to 19 s each on one H200.", "HSE06 saddle search and single point, in our DFT code, 12 runs (169 atoms): 28 to 66 s each on one H200.", "the whole cell's rough r²SCAN force constants, by finite differences, in our DFT code, 6 runs (169 atoms): 145 to 161 s each on one H100.", "the molecule H₂ in each method, in our DFT code (2 atoms): 53 s on one H200.", "r²SCAN saddle search and single point, in our DFT code, 5 runs (169 atoms): 213 to 840 s each on 8 vCPUs (AMD EPYC, Intel Xeon).", "HSE06 saddle search and single point, in our DFT code, 5 runs (169 atoms): 32 to 47 s each on one H100."]}